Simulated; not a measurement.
{"formula": "La2BiInO7", "space_group": "Imma", "property": "spin–orbit splittings at the band edges", "method": {"name": "r²SCAN with spin–orbit coupling", "program": "dft", "known_error": "In our tests on 11 semiconductors with no atom heavier than tellurium, r²SCAN's split-off energies were typically 5% under the measured ones (in Carrier and Wei, arXiv:cond-mat/0403409), while its gaps are usually too narrow, and its spin splittings have had only one test against measurement (Sakano et al., arXiv:1205.3005)."}, "notes": ["The bands, and so the gap, were made self-consistent with spin–orbit coupling, with no atom moved.", "The crystal has an inversion, which with time reversal keeps every level twofold, so no band's spins are split.", "The remaining notes are on the crystal's structure and ground state.", "The gap of an oxide of Zn, Cd, In or tetravalent Sn in r²SCAN is often half the real one."], "structure": {"cell": {"a": 7.649, "b": 7.818, "c": 10.889}, "sites": [["La", "4a", 0, 0, 0], ["La", "4c", 0.25, 0.25, 0.25], ["Bi", "4b", 0, 0, 0.5], ["In", "4d", 0.25, 0.25, 0.75], ["O", "4e", 0, 0.25, 0.1264], ["O", "4e", 0, 0.25, 0.4209], ["O", "4e", 0, 0.25, 0.8427], ["O", "16j", 0.2043, 0.033, 0.6255]], "relaxed_in": "r²SCAN", "starting_structure": "a guess, made by putting other elements into another crystal's structure, and relaxing or resizing it with learned potentials"}, "values": {"r²SCAN_gap_without_the_coupling_eV": 1.37, "r²SCAN_gap_with_the_coupling_eV": 1.39, "valence_top_at": "Γ", "conduction_bottom_at": "Γ", "valence_spin_splitting_meV": 0, "valence_spin_splitting_coefficient_α_eV_Å": 0, "conduction_spin_splitting_meV": 0, "conduction_spin_splitting_coefficient_α_eV_Å": 0}, "ground_state": {"method": "r²SCAN", "program": "dft", "energy_above_hull_meV_per_atom": 0, "magnetic_order": "none"}, "notes_on_the_results": {"notes": ["Without the coupling, neither edge is a threefold level that lies clear of the other bands, so no split-off energy is given."]}, "run_times": {"this_property": ["r²SCAN+SOC single point with band energies (22 atoms, 3×3×3 k-mesh, with a search for the band edges over many further k-points): 20 s on 16 vCPUs (AMD EPYC)."]}}